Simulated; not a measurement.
{"reaction": "Ta(SiMe3)F4 → TaF4 + SiMe3", "what": "Loss of SiMe3 from tetrafluoro(trimethylsilyl)tantalum as a radical, in the gas", "ligands": {"SiMe3": "trimethylsilyl"}, "about": "Each species is calculated as one uncharged molecule in vacuum, in its lowest form found, whatever its form in a real solid, liquid or vapour. Molecules are chosen to fill series, and some have never been made.", "series": ["Loss of X from TaF4X as a radical, in the gas"], "method": {"program": "The DFT code, in Gaussian basis sets, with all electrons and scalar relativity (X2C).", "structures": "Shapes, conformers and spins were searched with the learned potential OrbMol-v2. The lowest few of each spin were then relaxed in PBE0-D3(BJ), which also gave the harmonic vibrations. That used x2c-TZVPPall on C and H, and the energies' basis on other atoms.", "energies": "Single points on those structures, each with a search for lower electronic states, in x2c-TZVPPall (quadruple zeta from K on) with added diffuse functions, and with no counterpoise correction. Open shells are unrestricted, and so is a singlet where that lowers it. Each species has the spin that is lowest in ωB97M-V, which is the main method. ωB97M(2) is a double hybrid. Its second-order term can fail badly for a partly filled d shell, above all in the first row.", "CCSD(T)": "On restricted Hartree–Fock orbitals, in x2c-TZVPPall, plus MP2's change on going to x2c-QZVPPall with added diffuse functions. Hf to Hg instead have cc-pwCVTZ-PP and cc-pwCVQZ-PP, with core potentials. The valence is correlated, with any shells just under it, and the rest is frozen. It isn't extrapolated to a complete basis.", "thermal_terms": "An ideal gas at 1 bar, of rigid rotors with PBE0-D3(BJ)'s unscaled harmonic vibrations. The entropy of modes under about 100 cm⁻¹ is damped by Grimme's formula. Only one conformer counts, so entropies and free energies of floppy molecules are rough. All the methods share these terms, and the spin–orbit shift.", "charges_and_bond_orders": "Intrinsic charges and spin populations come from the DFT code's own form of intrinsic atomic orbitals, and bond orders are Wiberg–Mayer indices in similar orbitals.", "spin_orbit_coupling": "Its shift is that of self-consistent two-component PBE0, in a triple-zeta basis with spin–orbit core potentials on heavy atoms. A light degenerate radical has its first-order lowering instead, and a free F, Cl or Br atom has its hydride's shift plus that lowering (an atom's from the DFT code's built-in PBE atom)."}, "check_against_measurements": "This reaction counts as unchecked, as the check had too few cases like it. On 30 measured transition metals' bond enthalpies (nearly all to F, Cl or methyl, and none of them to Zr or Hf), ωB97M-V is off by a mean of 18 kJ/mol (4.8%), and passes the marks that were set beforehand.", "check_of_the_search": "Of 139 random reactions that were searched again, with 2.5 times the effort and other random starts, 0 of 263 species and 2 of 32 saddles came out over 4 kJ/mol lower. The largest fall in a barrier was 41 kJ/mol (13%). The reaction enthalpies moved by a mean of 0.1 kJ/mol (0.04%). That leaves out 1 whose repeat hadn't ended.", "products_less_reactants": {"enthalpy_at_298_K_kJ_per_mol": {"ωB97M-V": 243.7, "PBE0-D3(BJ)": 234.1, "r²SCAN-D4": 228.9, "ωB97M(2)": 247.9, "CCSD(T)": 245.8}, "agreement": "The 5 values agree on its sign. They span 19 kJ/mol, or 8% of ωB97M-V's.", "its_parts_kJ_per_mol": {"ωB97M-V electronic energy": 251.1, "spin–orbit shift": -0.4, "PBE0-D3(BJ) zero-point energy": -6.3, "heating to 298 K": -0.7}, "PBE0-D3(BJ)_entropy_at_298_K_J_per_mol_K": 168, "ωB97M-V_Gibbs_energy_at_1_bar_kJ_per_mol": {"298 K": 194, "500 K": 157, "700 K": 122}, "D3(BJ)_dispersion's_part_of_PBE0's_value_kJ_per_mol": 14.3}, "the_broken_bond_in_PBE0-D3(BJ)": {"ligand": "SiMe3", "distances_Å": {"Ta–Si": 2.653}, "bond_order": 0.85, "relaxed_force_constant_N_per_m": 131, "ligand's_intrinsic_charge_e": 0.02, "ligand's_Bader_charge_e": 0.16, "electronic_energy_to_part_the_unrelaxed_fragments_kJ_per_mol": 267, "their_relaxation_afterwards_kJ_per_mol": {"the rest": -26, "the ligand": 0}}, "ceilings_on_the_rate": {"method": "A rough ceiling, as no path was searched: the equilibrium constant, times the rate at which the two products would rejoin if every collision of hard spheres 5 Å across did so, and at most kT/h. A barrier to rejoining, a change of spin or the need to line up makes the real rate lower, perhaps by powers of ten. It's the forward rate alone, in the high-pressure limit, so a small molecule at a reactor's pressure can be far slower, and a surface far faster. The rates aren't checked against measurements, and an error of 10 kJ/mol changes one 8-fold at 300 °C. The methods share their entropies, whose error can be tenfold too, and isn't in the spread.", "200 °C": {"log10_of_the_rate_per_s": {"ωB97M-V": -8.2, "PBE0-D3(BJ)": -7.1, "r²SCAN-D4": -6.6, "ωB97M(2)": -8.7, "CCSD(T)": -8.4}, "spread_across_methods_in_powers_of_ten": 2.1, "in_ωB97M-V": {"set_by": "the products' parting", "ΔH_kJ_per_mol": 241, "log10_of_the_prefactor_of_exp(−ΔH/RT)_per_s": 18.4}}, "300 °C": {"log10_of_the_rate_per_s": {"ωB97M-V": -3.5, "PBE0-D3(BJ)": -2.6, "r²SCAN-D4": -2.1, "ωB97M(2)": -3.9, "CCSD(T)": -3.7}, "spread_across_methods_in_powers_of_ten": 1.7, "in_ωB97M-V": {"set_by": "the products' parting", "ΔH_kJ_per_mol": 240, "log10_of_the_prefactor_of_exp(−ΔH/RT)_per_s": 18.4}}, "400 °C": {"log10_of_the_rate_per_s": {"ωB97M-V": -0.2, "PBE0-D3(BJ)": 0.6, "r²SCAN-D4": 1.0, "ωB97M(2)": -0.5, "CCSD(T)": -0.3}, "spread_across_methods_in_powers_of_ten": 1.5, "in_ωB97M-V": {"set_by": "the products' parting", "ΔH_kJ_per_mol": 238, "log10_of_the_prefactor_of_exp(−ΔH/RT)_per_s": 18.3}}}, "species": [{"species": "Ta(SiMe3)F4", "name": "tetrafluoro(trimethylsilyl)tantalum", "formula": "C3H9F4SiTa", "spin": "singlet", "starts_relaxed": {"by the learned potential": 24, "by DFT, until clearly higher": 1}, "in_PBE0-D3(BJ)": {"bonds_to_the_centre": [{"ligand": "SiMe3", "count": 1, "distances_Å": {"Ta–Si": 2.653}, "bond_order": 0.85, "relaxed_force_constant_N_per_m": 131, "ligand's_intrinsic_charge_e": 0.02}, {"ligand": "F", "count": 2, "distances_Å": {"Ta–F": 1.852}, "bond_order": 0.85, "relaxed_force_constant_N_per_m": 467, "ligand's_intrinsic_charge_e": -0.45}, {"ligand": "F", "count": 2, "distances_Å": {"Ta–F": 1.874}, "bond_order": 0.81, "relaxed_force_constant_N_per_m": 440, "ligand's_intrinsic_charge_e": -0.47}], "angles_degrees": {"F–Ta–F": [92, 136, 170], "F–Ta–Si": [83, 87, 112]}, "centre's_charge_e": {"intrinsic": 1.84, "Bader": 2.54}, "dipole_moment_D": 2.08, "highest_filled_level_eV": -7.52, "orbital_gap_eV": 5.46, "zero_point_energy_kJ_per_mol": 315.5, "entropy_at_298_K_J_per_mol_K": 509, "strongest_harmonic_infrared_bands_[cm⁻¹,km/mol]": [[645, 169], [686, 141], [712, 81], [864, 307], [1270, 55]], "atoms_Å": "Ta 0.000 0.000 0.000; C 1.801 1.657 -2.716; Si 0.284 2.035 -1.678; C -1.232 2.248 -2.754; C 0.575 3.553 -0.615; H 2.678 1.505 -2.086; H 2.003 2.496 -3.389; H 1.660 0.764 -3.328; H -2.121 2.438 -2.150; H -1.094 3.092 -3.435; H -1.420 1.355 -3.352; H 0.760 4.420 -1.257; H 1.443 3.418 0.033; H -0.289 3.780 0.012; F 0.609 -1.588 -0.734; F -0.710 0.541 1.623; F -1.705 -0.242 -0.739; F 1.734 0.498 0.523"}}, {"species": "TaF4", "name": "tantalum tetrafluoride", "formula": "F4Ta", "spin": "doublet", "⟨S²⟩_in_ωB97M-V": 0.751, "starts_relaxed": {"by the learned potential": 16, "by DFT, until clearly higher": 5}, "in_PBE0-D3(BJ)": {"bonds_to_the_centre": [{"ligand": "F", "count": 4, "distances_Å": {"Ta–F": 1.857}, "bond_order": 0.85, "relaxed_force_constant_N_per_m": 473, "ligand's_intrinsic_charge_e": -0.47}], "angles_degrees": {"F–Ta–F": [97, 140]}, "centre's_charge_e": {"intrinsic": 1.87, "Bader": 2.7}, "centre's_intrinsic_spin_population": 0.96, "dipole_moment_D": 0.0, "highest_filled_level_eV": -6.6, "orbital_gap_eV": 3.92, "zero_point_energy_kJ_per_mol": 21.7, "entropy_at_298_K_J_per_mol_K": 340, "strongest_harmonic_infrared_bands_[cm⁻¹,km/mol]": [[161, 44], [672, 56], [682, 401]], "atoms_Å": "Ta 0.000 0.000 0.000; F 0.083 1.720 -0.693; F -1.391 0.309 1.191; F 1.829 -0.321 0.011; F -0.521 -1.708 -0.510"}}, {"species": "SiMe3", "name": "trimethylsilyl radical", "formula": "C3H9Si", "smiles": "C[Si](C)C", "spin": "doublet", "⟨S²⟩_in_ωB97M-V": 0.751}], "run_times": ["search over shapes, conformers and spins, with the learned potential OrbMol-v2, 3 runs (5 to 18 atoms): 16 to 40 s each on 4 vCPUs (AMD EPYC, Intel Xeon).", "PBE0-D3(BJ) relaxations and vibrations, in the DFT code (18 atoms): 531 s on 8 vCPUs (AMD EPYC).", "single points in four functionals, with PBE0's charges and bond orders, in the DFT code (18 atoms): 268 s on 8 vCPUs (AMD EPYC).", "PBE0-D3(BJ) relaxations and vibrations, in the DFT code, 2 runs (5 to 13 atoms): 36 to 732 s each on 4 vCPUs (AMD EPYC).", "single points in four functionals, with PBE0's charges and bond orders, in the DFT code, 2 runs (5 to 13 atoms): 38 to 60 s each on 4 vCPUs (AMD EPYC).", "PBE0 single points without and with spin–orbit coupling, in the DFT code (18 atoms): 23 s on 8 vCPUs (AMD EPYC).", "CCSD(T) in a triple-zeta basis, and MP2 in a quadruple-zeta one, in the DFT code (18 atoms): 581 s on 32 vCPUs (AMD EPYC).", "PBE0 single points without and with spin–orbit coupling, in the DFT code, 2 runs (5 to 13 atoms): 18 to 22 s each on 4 vCPUs (AMD EPYC).", "CCSD(T) in a triple-zeta basis, and MP2 in a quadruple-zeta one, in the DFT code (5 atoms): 168 s on 8 vCPUs (AMD EPYC).", "CCSD(T) in a triple-zeta basis, and MP2 in a quadruple-zeta one, in the DFT code (13 atoms): 49 s on 16 vCPUs (AMD EPYC).", "PBE0-D3(BJ) single points of the two unrelaxed fragments, in the DFT code (5 atoms): 16 s on 8 vCPUs (AMD EPYC)."]}